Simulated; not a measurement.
{"formula": "RbLiSiH6", "space_group": "P312", "property": "band gap", "method": {"name": "HSE06, without phonons or spin–orbit coupling, but for the values that name the coupling", "program": "dft", "known_error": "In our tests on 150 semiconductors to which it gave 1 to 4 eV, HSE06 missed the measured gap by 0.3 eV on average, and was up to about 1 eV too narrow in ionic ones."}, "notes": ["HSE06's band edges were sought on its k-mesh, at points where the ground state's bands lie at or near their edges, and where its own levels pointed to a narrower gap. So a place that symmetry doesn't fix is usually taken from those bands, and is only rough.", "Coordinates of k are in the reciprocal axes of the conventional cell."], "values": {"band_gap_eV": 3.15, "gap_type": "indirect", "valence_top_at": "near k = (0.33, 0.33, 0.1)", "conduction_bottom_at": "Γ", "least_direct_gap_eV": 3.3, "least_direct_gap_at": "Γ", "band_gap_with_spin_orbit_eV": 3.15}, "structure": {"cell": {"a": 4.748, "c": 5.828}, "sites": [["Rb", "1a", 0, 0, 0], ["Li", "1d", "1/3", "2/3", 0.5], ["Si", "1f", "2/3", "1/3", 0.5], ["H", "6l", 0.4, 0.0507, 0.6583]], "relaxed_in": "r²SCAN", "starting_structure": "a calculated one from the Alexandria database"}, "ground_state": {"method": "r²SCAN", "program": "dft", "energy_above_hull_meV_per_atom": 43, "band_gap_eV": 2.54, "magnetic_order": "none"}, "notes_on_the_results": {"notes": ["Spin–orbit coupling doesn't change the gap in r²SCAN on this structure, and so is taken not to change HSE06's."]}, "run_times": {"this_property": ["HSE06 single point with band energies (9 atoms, 81 k-points, bands at 5 k-points): 12 s on 16 vCPUs (Intel Xeon).", "r²SCAN+SOC single point with band energies (9 atoms, 81 k-points, with a search for the band edges over many further k-points): 4 s on 16 vCPUs (AMD EPYC).", "Together these used 4.3 vCPU-minutes.", "Of these, the runs added for a study of the band edges with spin–orbit coupling (methods run: r²SCAN+SOC) used 64 vCPU-seconds.", "A calculation may also rest on runs that weren't added for it."]}}